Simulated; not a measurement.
{"formula": "Sr4Cu3Mn2O4Se4", "space_group": "C222", "property": "band gap", "method": {"name": "HSE06, without phonons or spin–orbit coupling", "program": "dft", "known_error": "In our tests HSE06 left no gap in two magnets that are measured to have one of about 1 eV or more."}, "notes": ["The calculation keeps the crystal's symmetry, so it could miss a gap that needs orbitals or charges to order, or atoms to pair.", "The remaining notes are on the crystal's structure and ground state.", "r²SCAN can give a metal moments that are too large, or that the real one lacks, and can choose the wrong order."], "caution": "The crystal's structure or ground state is in some doubt; see the notes after the results.", "values": {"band_gap_eV": 0.0}, "structure": {"cell": {"a": 5.722, "b": 17.935, "c": 5.722}, "sites": [["Sr", "8l", 0.2495, 0.3454, 0.7504], ["Cu", "2a", 0, 0, 0], ["Cu", "2b", 0, 0.5, 0], ["Cu", "2c", 0.5, 0, 0.5], ["Mn", "4k", 0.25, 0.25, 0.2494], ["O", "4g", 0, 0.2486, 0], ["O", "4h", 0, 0.2502, 0.5], ["Se", "8l", 0.2489, 0.0808, 0.2512]], "relaxed_in": "r²SCAN", "starting_structure": "a calculated one from the Materials Project"}, "ground_state": {"method": "r²SCAN", "program": "dft", "energy_above_hull_meV_per_atom": 38, "band_gap_eV": 0.0, "magnetic_order": "antiferromagnetic"}, "notes_on_the_results": {"notes": ["The valence and conduction bands overlap, by at least 0.61 eV.", "The remaining notes are on the crystal's structure and ground state.", "The ground state's bands, in r²SCAN, touch or overlap only slightly, and that functional can close a real gap."]}, "run_times": {"this_property": ["HSE06 single point with band energies, 2 runs (34 atoms, 18 k-points, bands at 9 k-points, spin-polarised): 2.5 to 5.2 min each on 32 vCPUs (Intel Xeon).", "PBEsol+U single point, 2 runs (34 atoms, 9 k-points, spin-polarised): 28 to 29 s each on 4 vCPUs (Intel Xeon).", "PBEsol+U search for the lowest filling of the orbitals (34 atoms, 9 k-points, spin-polarised, light settings): 42 s on 4 vCPUs (Intel Xeon Platinum 8488C).", "Together these used 4.3 vCPU-hours."]}}